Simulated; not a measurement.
{"formula": "RbKLi2Te2", "space_group": "P4mm", "property": "effective masses", "method": {"name": "r²SCAN+rVV10 without spin–orbit coupling or phonons, as the bare bands' conductivity masses, averaged over each edge's carriers at 300 K", "program": "The DFT code and BoltzTraP2 26.3.1", "known_error": "In our tests against HSE06 with spin–orbit coupling, r²SCAN's mean masses were 8% off for the electrons of 12 semiconductors and 13% off for the holes of nine, which were mostly too light."}, "notes": ["A carrier's mass is the harmonic mean over directions.", "The distance to the next band is the least at one k-point, among the states within 0.1 eV of the edge.", "Spin–orbit coupling on its heavy atoms can change the masses markedly.", "Spin–orbit coupling splits a degenerate valence top, and can make the holes' density-of-states mass lighter.", "The remaining notes are on the crystal's structure and ground state.", "The gap in r²SCAN+rVV10 is typically 20 to 30% too narrow, by our tests.", "With spin–orbit coupling a gap in r²SCAN+rVV10 is usually too narrow, so it needn't be nearer the real one than the gap without."], "structure": {"cell": {"a": 4.867, "c": 7.782}, "sites": [["Rb", "1a", 0, 0, 0], ["K", "1b", 0.5, 0.5, 0.3293], ["Li", "2c", 0.5, 0, 0.6598], ["Te", "1a", 0, 0, 0.4655], ["Te", "1b", 0.5, 0.5, 0.8525]], "relaxed_in": "r²SCAN+rVV10", "starting_structure": "a calculated one from the Open Quantum Materials Database"}, "values": {"electron_mass_mₑ": 0.28, "electron_masses_by_direction_mₑ": {"in the ab plane": 0.3, "along c": 0.25}, "electron_density_of_states_mass_mₑ": 0.27, "effective_density_of_conduction_states_at_300_K_per_cm3": 3.6e+18, "conduction_bottom_at": "Γ", "distance_to_the_next_conduction_band_eV": 0.47, "hole_mass_mₑ": 1.1, "hole_masses_by_direction_mₑ": {"in the ab plane": 0.75, "along c": 41}, "hole_density_of_states_mass_mₑ": 3.5, "effective_density_of_valence_states_at_300_K_per_cm3": 1.6e+20, "valence_top_at": "Z", "distance_to_the_next_valence_band_eV": 0.0}, "ground_state": {"method": "r²SCAN+rVV10", "program": "dft", "energy_above_hull_meV_per_atom": 4, "magnetic_order": "none"}, "notes_on_the_results": {"notes": ["Two bands meet at the valence top, to within 5 meV."]}, "run_times": {"this_property": ["r²SCAN+rVV10 single point with band energies, 2 runs (6 atoms, 75 k-points): 7 s (bands at 40 k-points) and 10 s (bands at 1 k-point) on 4 vCPUs (Intel Xeon).", "r²SCAN+rVV10 single point with band energies, 5 runs (6 atoms, 75 k-points): from 7 s (bands at 143 k-points) to 15 s (bands at 320 k-points) on 16 vCPUs (Intel Xeon), summing to 49 s.", "BoltzTraP2, band interpolation and Boltzmann transport (6 atoms, 4 bands, 647 irreducible k-points): 20 s on 4 vCPUs (AMD EPYC).", "Together these used 16 vCPU-minutes."]}}